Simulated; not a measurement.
{"material": "amorphous Ge₄₅Ga₁₆Se₃₉", "family": "infrared chalcogenide glasses", "design": {"base": "Ge", "second": "Se", "second_percent": 39, "third": "Ga", "third_percent": 16, "fourth": null, "fourth_percent": 0}, "nominal_atomic_percent": {"Ga": 16.0, "Ge": 45.0, "Se": 39.0}, "method": "One cell of this glass, which learned potentials quenched from the melt and DFT then relaxed. One cell's values scatter about the glass's. The melts were cooled under a load, which was chosen to bring six trial glasses near their measured densities. So fast a quench leaves more disorder than a real glass has, and the composition may really crystallise or unmix. VASP then calculated the cells in r²SCAN+rVV10 at one k-point, without spin. A cell counts as relaxed if no force is over 0.15 eV/Å. A learned potential proposes how the ions follow a strain or a field, and directions in which it slides are pinned. That can leave one cell's modulus a fifth too high. The moduli are Voigt's averages, an upper bound. Neighbours are counted within 0.4 Å of the sum of their covalent radii but not across four-membered rings, and their means are over the atoms. The mean bond length averages each kind of bond's median. The formation energy is from the elements' crystals and molecules, whose runs had their own cutoff and k-meshes, with no correction. The electrons' responses are plain r²SCAN's. The spectrum is of independent electrons on a finer mesh, with the empty bands raised by HSE06's shift. Tauc's line is fitted where α is 100,000 to 400,000 per cm. The index is at 1550 nm, from that spectrum alone. The index leaves out the defects' absorption, below the Tauc gap or under 0.25 eV in r²SCAN. A nearly gapless cell's index can be a fifth from the others'.", "check_against_measurements": {"summary": "Against measurements on chalcogenide films and glasses, this method's mean error, and its root-mean-square error in a change, were: density 3% low and 4% (32 cases, and 1 with no value); Young's modulus 14% low and 20% (32 cases); index 7% high and 11% (18 cases); dielectric constant κ 4% high and 24% (8 cases, and 2 with no value); Tauc gap 22% low and 29% (27 cases). Over amorphous materials of all sorts, they were 1% high and 2% for 50 bond lengths, and 1% high and 13% for 53 coordination numbers. Between like materials the Tauc gap did no better than predicting no change. There were too few cases to judge dielectric constant κ. No formation energy or thermal conductivity was compared.", "properties": {"density": {"bar": "met", "least_change_taken_as_resolved": "10%"}, "Young's modulus": {"bar": "missed, with an error in a change of 20%, against a bar of 13% and 44% for predicting no change", "least_change_taken_as_resolved": "22%"}, "refractive index": {"bar": "missed, with an error in a change of 11%, against a bar of 3.5% and 22% for predicting no change", "least_change_taken_as_resolved": "13%"}, "mean bond length": {"bar": "missed, with an error in a change of 2.7% among films, against a bar of 2% and 22% for predicting no change", "least_change_taken_as_resolved": "4%"}, "mean coordination number": {"bar": "missed, with an error in a change of 13% (15% among films), against a bar of 10% and 69% for predicting no change", "least_change_taken_as_resolved": "17%"}}, "failed": {"Tauc gap, between like materials": "an error in a change of 29%, against a bar of 9% and 24% for predicting no change"}}, "atoms_in_the_cell": {"Ga": 16, "Ge": 45, "Se": 39}, "density_g_per_cm3": 4.985, "youngs_modulus_gpa": 45.69, "mean_coordination": 3.38, "mean_bond_length_angstrom": 2.49, "formation_energy_ev_per_atom": -0.173, "bulk_modulus_gpa": 33.631, "shear_modulus_gpa": 17.938, "failures": [], "structure_from_the_learned_potential": {"cubic_cell_side_angstrom": 13.624, "positions_angstrom": {"Ga": [[4.475, 6.777, 9.429], [8.046, 3.486, 0.767], [4.404, 4.896, 13.562], [1.61, 6.304, 1.085], [7.745, 7.339, 12.938], [11.764, 9.61, 7.573], [4.859, 0.703, 8.038], [4.178, 12.62, 11.174], [10.86, 9.064, 4.123], [10.954, 1.17, 12.713], [1.041, 3.349, 12.486], [4.83, 3.952, 6.114], [12.59, 13.034, 6.102], [0.785, 9.056, 2.441], [13.586, 11.911, 0.124], [11.28, 4.916, 13.035]], "Ge": [[1.123, 6.881, 6.748], [6.562, 12.921, 10.824], [8.271, 6.958, 7.661], [5.838, 0.281, 2.151], [2.353, 1.57, 4.791], [8.412, 3.442, 8.831], [12.191, 12.319, 3.73], [7.727, 1.01, 0.805], [11.218, 6.799, 4.882], [3.825, 1.417, 1.479], [6.723, 2.927, 4.964], [4.16, 3.773, 2.166], [12.776, 5.608, 3.36], [9.086, 5.893, 5.612], [2.159, 6.259, 10.567], [9.708, 1.685, 2.955], [5.134, 11.584, 2.187], [10.62, 1.673, 9.007], [9.856, 12.026, 2.661], [6.412, 0.553, 4.473], [5.942, 4.508, 9.383], [4.306, 0.277, 5.716], [12.101, 3.974, 1.575], [0.445, 1.391, 6.355], [13.423, 13.467, 1.981], [8.682, 3.58, 6.264], [2.719, 8.36, 8.183], [3.035, 3.95, 4.408], [8.118, 12.316, 4.592], [1.392, 5.803, 4.475], [5.97, 10.475, 0.15], [2.754, 11.297, 2.935], [13.284, 1.452, 11.812], [12.047, 8.462, 11.704], [11.759, 1.533, 1.548], [3.549, 10.843, 7.906], [12.178, 11.669, 10.421], [12.658, 4.489, 9.073], [4.118, 1.087, 12.664], [5.51, 9.016, 10.291], [7.855, 11.414, 12.402], [2.105, 0.158, 2.719], [10.463, 2.2, 5.321], [7.579, 8.948, 6.073], [9.498, 12.905, 0.268]], "Se": [[2.596, 7.433, 3.114], [3.422, 3.332, 11.771], [9.75, 3.247, 12.197], [4.14, 10.263, 12.031], [1.356, 4.938, 8.145], [6.783, 5.013, 12.797], [1.212, 3.923, 1.208], [9.903, 10.207, 6.077], [6.538, 1.389, 12.175], [10.757, 9.514, 9.765], [12.633, 3.24, 5.69], [6.504, 10.632, 3.934], [0.917, 13.045, 11.823], [7.72, 7.252, 4.25], [3.005, 12.978, 9.115], [13.404, 11.323, 7.588], [13.313, 5.208, 11.533], [12.33, 7.222, 7.036], [6.461, 4.172, 2.874], [4.17, 3.052, 8.308], [13.037, 7.295, 1.419], [6.377, 8.307, 0.982], [9.125, 5.748, 9.499], [5.886, 10.555, 8.504], [1.712, 10.307, 0.625], [13.187, 1.938, 9.363], [10.398, 0.293, 6.867], [7.8, 9.125, 11.143], [10.202, 13.477, 10.585], [9.672, 4.167, 2.474], [11.65, 10.734, 12.82], [9.832, 9.719, 2.137], [5.848, 6.056, 7.309], [1.288, 8.52, 10.091], [10.176, 7.124, 13.151], [3.207, 6.942, 13.066], [7.123, 0.246, 8.707], [13.168, 10.072, 4.215], [3.258, 11.744, 5.707]]}}, "structure_relaxed_by_dft": {"cubic_cell_side_angstrom": 13.547, "positions_angstrom": {"Ga": [[4.472, 6.852, 9.181], [8.071, 3.47, 0.65], [4.411, 4.913, 13.464], [1.625, 6.256, 1.014], [7.661, 7.313, 12.846], [11.957, 9.387, 7.715], [4.915, 0.914, 8.038], [4.002, 12.651, 11.146], [10.964, 8.994, 4.178], [11.026, 1.19, 12.647], [1.122, 3.296, 12.312], [4.851, 4.069, 6.089], [12.517, 12.795, 6.199], [0.866, 9.008, 2.443], [13.517, 11.799, 0.161], [11.245, 4.893, 12.895]], "Ge": [[1.187, 6.618, 6.704], [6.428, 12.799, 10.706], [8.313, 7.123, 7.612], [5.805, 0.254, 2.156], [2.438, 1.624, 4.833], [8.367, 3.59, 8.81], [12.145, 12.247, 3.763], [7.657, 1.006, 0.776], [11.213, 6.715, 4.867], [3.82, 1.494, 1.551], [6.695, 2.888, 4.966], [4.213, 3.84, 2.177], [12.707, 5.57, 3.254], [9.04, 5.941, 5.576], [2.149, 6.12, 10.168], [9.524, 1.633, 2.934], [4.931, 11.543, 2.051], [10.432, 1.542, 9.004], [9.706, 11.866, 2.866], [6.47, 0.443, 4.489], [6.036, 4.748, 9.289], [4.368, 0.349, 5.739], [12.017, 3.949, 1.499], [0.423, 1.27, 6.248], [13.356, 13.414, 1.977], [8.66, 3.626, 6.22], [2.675, 8.321, 7.939], [3.055, 3.988, 4.391], [7.828, 11.861, 4.713], [1.344, 5.718, 4.414], [5.738, 10.379, 0.049], [2.661, 11.295, 3.028], [13.337, 1.349, 11.659], [12.012, 8.361, 11.758], [11.624, 1.503, 1.563], [3.297, 11.012, 8.068], [11.988, 11.565, 10.466], [12.449, 4.232, 8.923], [4.095, 1.112, 12.686], [5.426, 9.047, 10.121], [7.686, 11.302, 12.349], [2.084, 0.23, 2.772], [10.378, 2.099, 5.302], [7.79, 9.304, 6.171], [9.384, 12.744, 0.382]], "Se": [[2.627, 7.354, 3.113], [3.5, 3.316, 11.673], [9.708, 3.22, 12.091], [3.935, 10.159, 11.79], [1.246, 4.581, 8.045], [6.751, 4.991, 12.626], [1.198, 3.855, 1.122], [10.217, 10.147, 6.201], [6.474, 1.374, 12.082], [10.718, 9.297, 9.785], [12.595, 3.107, 5.567], [6.169, 10.435, 3.753], [0.924, 12.765, 11.692], [7.758, 7.565, 4.344], [2.975, 13.381, 9.095], [13.514, 11.194, 7.698], [13.179, 5.042, 11.3], [12.337, 7.018, 7.059], [6.467, 4.218, 2.908], [4.216, 3.248, 8.295], [12.976, 7.283, 1.424], [6.251, 8.243, 0.958], [8.995, 5.916, 9.521], [5.779, 10.727, 8.474], [1.748, 10.228, 0.611], [13.045, 1.692, 9.192], [10.293, 0.157, 6.811], [7.702, 9.058, 11.054], [10.039, 13.34, 10.775], [9.64, 4.12, 2.44], [11.536, 10.638, 12.838], [9.863, 9.603, 2.192], [5.865, 6.274, 7.103], [1.078, 8.282, 9.76], [10.109, 7.074, 13.132], [3.125, 6.858, 12.831], [7.168, 0.388, 8.701], [13.226, 10.035, 4.251], [3.268, 11.777, 5.74]]}}, "run_times": ["melt and quench on a learned NEP in LAMMPS, and an anneal on PET-MAD-S 1.6, 6 runs (100 atoms): 1,184 to 1,480 s each on 4 vCPUs (AMD EPYC).", "r²SCAN+rVV10 relaxation in VASP, 6 runs (100 atoms): 377 to 938 s each on 16 vCPUs (AMD EPYC, Intel Xeon).", "r²SCAN response to a field in VASP, with no result, 3 runs: 71 to 136 s each on 16 vCPUs (AMD EPYC).", "r²SCAN+rVV10 elastic constants in VASP, 6 runs (100 atoms): 563 to 1,208 s each on 16 vCPUs (AMD EPYC, Intel Xeon).", "HSE06 levels in VASP, 4 runs (100 atoms): 163 to 517 s each on 16 vCPUs (AMD EPYC).", "r²SCAN optical spectrum in VASP, 4 runs (100 atoms): 531 to 716 s each on 16 vCPUs (AMD EPYC).", "r²SCAN response to a field in VASP (100 atoms): 2,221 s on 16 vCPUs (AMD EPYC).", "r²SCAN+rVV10 force constants in VASP (100 atoms): 577 s on 16 vCPUs (AMD EPYC)."]}